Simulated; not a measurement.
{"formula": "Ce3ZnAlS7", "space_group": "P6_3", "property": "relaxed structure and formation energy", "method": {"name": "r²SCAN", "program": "dft", "known_error": "On compounds other than oxides and halides in our tests, it missed measured formation enthalpies by 0.06 eV per atom and volumes by 1.6% on average."}, "notes": ["The hull is built from a list of measured and predicted phases of these elements, in the same method. Most of those were relaxed by a learned potential and then loosely by DFT, which in a few left the potential's cell as it was.", "A label such as S1 counts that element's sites, in the structure's order.", "Our list of phases has no other structure of this formula, so none was compared.", "r²SCAN leaves the 4f electron of trivalent Ce at the Fermi level, which can make an insulator a metal. A partly filled 4f shell has several states in r²SCAN, and a calculation can end in one that is up to 0.1 eV per atom above the lowest.", "r²SCAN can choose the wrong magnetic order, or give one to a crystal that really has none.", "The moment on Ce is the spin alone, without the orbital moment, which opposes the spin and is usually larger."], "caution": "Some of these results are doubtful; see the notes after them.", "structure": {"cell": {"a": 10.173, "c": 6.102}, "sites": [["Ce", "6c", 0.1392, 0.3757, 0], ["Zn", "2a", 0, 0, 0.0753], ["Al", "2b", "1/3", "2/3", 0.4187], ["S", "2b", "1/3", "2/3", 0.7839], ["S", "6c", 0.0957, 0.2506, 0.5396], ["S", "6c", 0.1018, 0.5816, 0.2702]], "relaxed_in": "r²SCAN", "before_relaxation": {"source": "a calculated one from the Materials Project", "space_group": "P6_3", "cell": {"a": 10.093, "c": 6.227}, "sites": [["Ce", "6c", 0.1415, 0.3741, 0], ["Zn", "2a", 0, 0, 0.2686], ["Al", "2b", "1/3", "2/3", 0.4222], ["S", "2b", "1/3", "2/3", 0.7883], ["S", "6c", 0.0925, 0.2366, 0.5606], ["S", "6c", 0.1004, 0.5809, 0.2738]]}}, "values": {"formation_energy_eV_per_atom": -1.941, "energy_above_hull_meV_per_atom": 17, "cohesive_energy_eV_per_atom": 5.08, "band_gap_eV": 0.88, "gap_is_direct": true, "least_direct_gap_eV": 0.88, "density_g_per_cm3": 4.48, "volume_Å3_per_atom": 22.79, "magnetic_order": "ferromagnetic", "kind_of_order_is_decided_in_this_method": false, "net_moment_μB_per_formula_unit": 3.0, "dimensions_of_bonding": 3, "is_polar": true, "nearest_neighbours_Å": {"Al–S": 2.23, "Zn–S": 2.24, "Ce–S": 2.84}, "neighbours": {"Ce": "8 S (7 at 2.84 to 3.04 and 1 at 3.48 Å) and 1 Zn at 3.38 Å", "Zn": "3 S at 2.24 Å [ZnS₃ trigonal plane]", "Al": "4 S (1 at 2.23 and 3 at 2.25 Å) [AlS₄ tetrahedron, angles 105 to 114°]", "S1": "1 Al at 2.23 Å and 3 Ce at 2.93 Å", "S2": "1 Zn at 2.24 Å and 4 Ce (3 at 2.93 to 3.02 and 1 at 3.48 Å)", "S3": "1 Al at 2.25 Å and 3 Ce (1 at 2.84, 1 at 2.96 and 1 at 3.04 Å)"}, "shortest_distances_of_other_pairs_Å": {"Zn–Zn": 3.05, "Ce–Al": 3.65}, "lowest_mixture_of_other_formulas": [{"formula": "Ce9Al5S21", "space_group": "R3", "share_of_atoms": 0.583, "formation_energy_eV_per_atom": -2.037, "structure_is_by_analogy": true}, {"formula": "Ce2S3", "space_group": "Pnma", "share_of_atoms": 0.25, "formation_energy_eV_per_atom": -2.422, "structure_is_from": "the Materials Project"}, {"formula": "ZnS", "space_group": "F-43m", "share_of_atoms": 0.167, "formation_energy_eV_per_atom": -0.982, "structure_is_from": "the Materials Project"}], "energy_above_that_mixture_meV_per_atom": 17}, "notes_on_the_results": {"notes": ["DFT reaches this structure both by itself and after a learned potential has taken the relaxation's first steps. No distortion of lower symmetry was looked for, except any that an order of spins or orbitals brings, so the crystal may be unstable against one.", "The lowest orders that were compared lie within 1 meV per magnetic atom of each other, so in this method the crystal would order only below about 10 K, if at all, unless other pairs of spins couple more strongly.", "The crystal's relaxation moved far from the starting structure.", "Through its 8 S, Ce shares faces with 2 Ce, edges with 4 Ce, 1 Zn and 1 Al, and corners with 6 Ce, 2 Zn and 2 Al. Through its 3 S, Zn shares edges with 3 Ce, and corners with 6 Ce. Through its 4 S, Al shares edges with 3 Ce, and corners with 6 Ce.", "The formation energy is relative to fcc Ce, hcp Zn, fcc Al and orthorhombic S₈.", "The relaxed crystal is itself among the listed phases, one from the Materials Project, and the Materials Project or the COD lists a sample in its space group.", "The magnetic order is undecided, since the lowest states are too close to rank with confidence.", "The band gap is direct, at K. Both edges of the gap belong to the majority spin.", "Beside the open 4f shell of trivalent Ce, the gap in r²SCAN usually opens at the 4f levels, and one of this size was typically a third of HSE06's in our tests."]}, "run_times": {"relaxation_and_ground_state": ["The learned potential PET-MAD, first guess at the structure, which DFT may not use (24 atoms): 17 s on 4 vCPUs (AMD EPYC).", "r²SCAN single point, 2 runs (24 atoms): 2.1 min (45 k-points, light settings) and 27 min (36 k-points, spin-polarised) on 4 vCPUs (AMD EPYC).", "r²SCAN single point, 22 runs (spin-polarised): from 80 s (24 atoms, 45 k-points, light settings) to 64 min (24 atoms, 96 k-points) on 16 vCPUs (AMD EPYC), summing to 7.9 h.", "r²SCAN single point (48 atoms, 36 k-points, spin-polarised, light settings): 25 min on 32 vCPUs (AMD EPYC).", "r²SCAN relaxation, with its SCF unconverged, 2 runs (24 atoms, spin-polarised): 2.6 min (36 k-points) and 3.5 min (45 k-points) on 16 vCPUs (AMD EPYC).", "r²SCAN relaxation, 2 runs (24 atoms, spin-polarised): 29 min (36 k-points, 14 steps) and 31 min (45 k-points, 16 steps) on 16 vCPUs (AMD EPYC).", "r²SCAN single point, with its SCF unconverged (24 atoms, 36 k-points, spin-polarised): 7.9 min on 4 vCPUs (AMD EPYC).", "r²SCAN single point, with its SCF unconverged (48 atoms, 36 k-points, spin-polarised, light settings): 30 min on 16 vCPUs (AMD EPYC).", "r²SCAN single point with band energies, 2 runs (24 atoms, 96 k-points, spin-polarised): 12 min (bands at 57 k-points) and 13 min (bands at 22 k-points) on 16 vCPUs (AMD EPYC).", "Together these used 175 vCPU-hours."]}}